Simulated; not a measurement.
{"formula": "Sr3(PO4)2", "space_group": "R-3m", "property": "point defect", "of": {"defect": "Yb on Sr's site", "site": ["Sr", "6c", 0, 0, 0.2066]}, "method": {"name": "r²SCAN supercell at one k-point, searched from several starting structures in PBEsol, corrected for its size, and set against HSE06's band edges", "program": "VASP 6.6.1, with our DFT code for the band edges and the permittivity, and pydefect 0.10.1 for the correction", "known_error": "Levels of a 4f shell weren't checked against measurement, but in r²SCAN Eu's lay 1.1 and 2.9 eV nearer the valence band, in two crystals, than an empirical model of spectra puts them; formation energies were 0.5 eV off for Schottky and Frenkel pairs, nearly all in halides, and a like calculation of neutral oxygen vacancies was 0.8 eV off."}, "notes": ["An electron that might trap itself beside it wasn't sought. Only the nearest neighbours are listed, so longer bonds may be left out.", "The remaining notes are on the crystal's structure and ground state.", "The gap in r²SCAN is typically 20 to 30% too narrow, by our tests."], "caution": "Some of these results are doubtful; see the notes after them.", "values": {"stable_charges": null, "transition_levels": null, "formation_energy_with_fermi_level_at_valence_band_top_eV": null, "formation_energy_with_fermi_level_in_mid_gap_eV": null}, "structure": {"cell": {"a": 5.391, "c": 19.821}, "sites": [["Sr", "3a", 0, 0, 0], ["Sr", "6c", 0, 0, 0.2066], ["P", "6c", 0, 0, 0.4067], ["O", "6c", 0, 0, 0.3294], ["O", "18h", 0.156, 0.844, 0.5668]], "relaxed_in": "r²SCAN", "starting_structure": "a measured one from the Crystallography Open Database"}, "ground_state": {"method": "r²SCAN", "program": "our DFT code", "energy_above_hull_meV_per_atom": 0, "magnetic_order": "none"}, "notes_on_the_results": {"notes": ["Charges from +2 to −2 were calculated, in a supercell of 78 atoms whose images lie 10.6 Å apart. There, at one mean-value k-point, away from Γ, VASP relaxed 18 defect structures with PBEsol, and then, with r²SCAN, the best at each charge that the defect held. A relaxation stops, often at its first step in the second functional, once it is predicted to gain under 4 meV more in the first or 8 meV in the second, and that gain is counted. One that runs out of steps may have up to 50 meV left. The size correction (after Kumagai and Oba) uses a static permittivity of 8.3 to 19.8 by axis. Of two sites it is on the one that is lowest at a charge of 0, by 0.08 eV in PBEsol. Its other charges were started only there, and on another site its levels may differ.", "The band edges are HSE06's, by our DFT code, 7.4 eV apart. Aligned by the mean electrostatic potential, HSE06's valence-band top lies 0.83 eV below r²SCAN's, and its conduction-band bottom 0.17 eV above r²SCAN's, whose gap is 6.44 eV with the supercell's settings. Unless it is said below, a deep level stays put while those edges move, so its depth changes by that edge's shift.", "The defect's levels aren't settled, since at a charge of +2 and +1 a run didn't finish or didn't settle.", "The study goes on without counting those runs of the defect, so none of the numbers below is settled. That leaves no calculated state at a charge of +2, though one there may be stable. It may lie far lower, so any formation energy below may be far too high, and any charge beyond those that were calculated is a guess. As the Fermi level rises through the gap, the defect's charge goes from +1 to 0, then −2. (+1/0) lies 3.02 eV above the valence-band top and 4.42 eV below the conduction-band bottom. (0/−2) lies 7.03 eV above the valence-band top and 0.41 eV below the conduction-band bottom. It takes more than one electron at once (negative U), and there the charge −1 lies 0.52 eV higher.", "At a charge of 0, it has 10 O at 2.35 to 2.72 Å, where Sr had 10 O at 2.44 to 2.75 Å. At a charge of +1, with one unpaired electron and 96% of the atoms' spin on one Yb, it has 10 O at 2.20 to 2.68 Å, where Sr had 10 O at 2.44 to 2.75 Å. At a charge of −2, it has 9 O at 2.36 to 2.95 Å and 1 P at 2.80 Å, where Sr had 10 O at 2.44 to 2.75 Å (of which 1 O is now 3.35 Å away), and one O atom has moved 0.7 Å away from the defect's site.", "Formation energy, not settled: 0.35 eV with the Fermi level in mid-gap (−2.67 eV at the valence-band top and −0.47 eV at the conduction-band bottom), under the conditions of growth that favour the defect most, with chemical potentials, counted from the elements at 0 K, of −2.89 eV for Yb and −3.31 eV for Sr, in equilibrium with solid Yb₃O₄ from the Materials Project, solid YbP₃ (structure by analogy) and solid YbPO₄ from the Materials Project. Where the energy is below zero, the defect would form until it had moved the Fermi level.", "At a charge of +1 the defect can capture an electron from the conduction-band bottom, which frees 4.42 eV. Its luminescence isn't settled, since its levels aren't, so these numbers are only for information. The atoms then move, by 2.3 amu^½ Å in mass-weighted distance, and give 0.92 eV to phonons, so the emission peaks at 3.49 eV. Of that relaxation, 0.49 eV is the correction for the cell's size, mostly for the ions' polarisation beyond it. The motion and its forces are only those within the cell. By the forces that set off that motion, the phonons' mean energy is 69 meV, and so the Huang–Rhys factor is 13. That makes the band 0.59 eV wide at half its height in the cold, and 0.64 eV at 300 K. The two states' parabolas cross 3.3 eV up, which is the classical barrier to capture without light. Any error in HSE06's gap passes into these energies.", "At a charge of +2 and +1 at least one starting structure didn't settle, or rearranged the whole cell, and is left out. Where Yb has a partly filled d or f shell, its levels are less sure, since r²SCAN misplaces such a shell. Spin–orbit coupling is left out, though it is strong in the f shell of Yb."]}, "run_times": {"this_property": ["Our DFT code, r²SCAN single point (13 atoms, 108 k-points): 6 s on 4 vCPUs (AMD EPYC).", "Our DFT code, HSE06 single point with band energies (13 atoms, 36 k-points, bands at 3 k-points): 30 s on 16 vCPUs (AMD EPYC).", "Our DFT code, r²SCAN single point with band energies (13 atoms, 128 k-points, bands at 4 k-points): 10 s on 4 vCPUs (AMD EPYC).", "Our DFT code, r²SCAN DFPT Γ-point phonons, permittivity and Born charges with their ground state (13 atoms, 108 k-points, further k-points of its own for the field's response): 18 s on 16 vCPUs (AMD EPYC).", "pydefect, finite-size charge corrections, 16 runs: 2 to 4 s each on 4 vCPUs (AMD EPYC), summing to 40 s.", "Its runs, timed or not, include those on the perfect crystal, and any on an element, but not those behind its hull of competing phases."]}}